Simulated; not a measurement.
{"formula": "Sr3AsP2", "space_group": "P-62m", "property": "refractive index and optical absorption", "method": {"name": "r²SCAN+rVV10 by independent particles, moved to HSE06's gap, without excitons, local fields, phonons or spin–orbit coupling", "program": "dft", "known_error": "In our tests on 54 crystals with direct gaps over 1.2 eV, it missed the refractive index measured below the gap by 3% on average, while Abbe numbers were about a quarter too high, and absorption near the edge was often only half the measured."}, "notes": ["Local fields, which are strong in a molecule or a molecular ion, would lower the index most along its bonds, and can halve the birefringence.", "The onsets share the error of HSE06's gap. In our tests on 150 semiconductors to which it gave 1 to 4 eV, HSE06 missed the measured gap by 0.3 eV on average, and was up to about 1 eV too narrow in ionic ones."], "caution": "Some of these results are doubtful; see the notes after them.", "structure": {"cell": {"a": 8.135, "c": 6.073}, "sites": [["Sr", "3f", 0.3138, 0, 0], ["Sr", "3g", 0.6379, 0, 0.5], ["As", "2e", 0, 0, 0.2967], ["P", "4h", "1/3", "2/3", 0.1918]], "relaxed_in": "r²SCAN+rVV10", "starting_structure": "a calculated one from the Open Quantum Materials Database"}, "values": {"refractive_index_at_long_wavelengths": 2.64, "electronic_permittivity": 6.95, "refractive_index_at_589_nm": 3.16, "refractive_index_at_589_nm_by_polarisation": {"across c": 2.76, "along c": 3.83}, "birefringence_at_long_wavelengths": 0.52, "birefringence_at_589_nm": 1.067, "abbe_number": null, "onset_of_direct_absorption_at_1_per_μm_eV": 1.92, "onset_above_band_gap_eV": 0.85, "onset_of_direct_absorption_at_10_per_μm_eV": 2.34, "direct_absorption_at_589_nm_per_μm": 1.8, "efficiency_of_an_ideal_solar_cell_0.5_μm_thick_by_direct_absorption_percent": 11.4}, "ground_state": {"method": "r²SCAN+rVV10", "program": "dft", "energy_above_hull_meV_per_atom": 10, "magnetic_order": "none"}, "notes_on_the_results": {"notes": ["Every transition is moved up by 0.44 eV, which makes the least direct gap 1.79 eV, as in HSE06. The band gap in HSE06 is 1.07 eV, and without phonons nothing is absorbed between the two.", "The transition across r²SCAN+rVV10's least direct gap, at A, is weak: its Kane energy 2|p|²/m is 0.23 eV, as a mean over polarisations (0.35 across c and 0.00 along c). That is summed over the 2 transitions within about 0.03 eV of the lowest. The first transition at that point whose mean Kane energy is 1 eV or more lies 1.55 eV higher.", "Some polarisation reaches 1 per μm at 1.90 eV, and at 2.05 eV all of them do, a spread of 0.15 eV. By axis, it is first reached at 2.05 eV across c and 1.90 eV along c.", "Up to 9 eV, the mean ε₂, smoothed, has peaks of 4.9 at 2.5 eV, 10 at 4.1 eV and 9.3 at 5.4 eV.", "Light of 589 nm lies above the direct gap, so the index there is the real part of a complex one, which we haven't tested and which can change fast with the wavelength. The mean index rises by 0.0163 from 656 to 486 nm, for an Abbe number of 133.0, which doesn't count, since the crystal absorbs at or near those wavelengths.", "Sunlight (AM1.5G) offers 44.7 mA/cm² above the band gap of 1.07 eV, of which a film 500 nm thick on a mirror, with no reflection at its front, absorbs 16.3. With only the radiative loss of a perfect absorber with that gap, a film's efficiency would be 11.4%. That counts only direct absorption. With so indirect a gap a real film also absorbs with a phonon's help, as silicon does, and could be far more efficient.", "Spin–orbit coupling, which is left out, narrows the band gap by 0.05 eV, and may move the onsets by as much.", "The remaining notes are on the crystal's structure and ground state.", "At its size, the gap in r²SCAN+rVV10 is typically 20 to 40% too narrow, by our tests, and can be under half the real one."]}, "run_times": {"this_property": ["HSE06 single point with band energies (12 atoms, 80 k-points, bands at 4 k-points): 71 s on 16 vCPUs (AMD EPYC).", "r²SCAN+rVV10 single point with independent-particle optics, 2 runs (12 atoms, 150 k-points): 32 s (1 k-point for the optics, 50 empty bands) and 15 min (92 empty bands) on 4 vCPUs.", "Together these used 83 vCPU-minutes."]}}